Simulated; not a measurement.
{"material": "amorphous Si₆₇H₃₃ at 2.182 g/cm³", "family": "covalent amorphous films", "design": {"base": "Si", "second": "H", "second_percent": 33, "third": null, "third_percent": 0, "fourth": null, "fourth_percent": 0, "packing": 101}, "nominal_atomic_percent": {"H": 33.0, "Si": 67.0}, "method": "One cell of this glass, which learned potentials quenched from the melt and DFT then relaxed. One cell's values scatter about the glass's. Springs hindered gas molecules from forming while it was hot, and where there is Si they also hinder any O from bonding to C or H. The density is an input. So fast a quench leaves far more dangling bonds than a real film has, and the composition may really crystallise or unmix. VASP then calculated the cells in r²SCAN+rVV10 at one k-point, without spin. A cell counts as relaxed if no force is over 0.15 eV/Å. A learned potential proposes how the ions follow a strain or a field, and directions in which it slides are pinned. That can leave one cell's modulus a fifth too high. The moduli are Voigt's averages, an upper bound. Neighbours are counted within 0.4 Å of the sum of their covalent radii but not across four-membered rings, and their means are over the atoms other than hydrogen. The mean bond length averages each kind of bond's median, and leaves out bonds to hydrogen. The formation energy is from the elements' crystals and molecules, whose runs had their own cutoff and k-meshes, with no correction. The electrons' responses are plain r²SCAN's. The spectrum is of independent electrons on a finer mesh, with the empty bands raised by HSE06's shift. The index is at 633 nm, from ε∞ in a finite field, with that spectrum's dispersion. A defect's absorption can pull a cell's index below √ε∞.", "check_against_measurements": {"summary": "Against measurements on deposited films, at their measured densities, this method's mean error, and its root-mean-square error in a change, were: Young's modulus 15% high and 31% (9 cases, and 4 with no value); index 31% high and 76% (10 cases, and 7 with no value); dielectric constant κ 4% low and 23% (13 cases, and 1 with no value). Over amorphous materials of all sorts, they were 1% high and 2% for 50 bond lengths, and 1% high and 13% for 53 coordination numbers. The index did no better than predicting no change. No formation energy or thermal conductivity was compared.", "properties": {"Young's modulus": {"bar": "missed, with an error in a change of 31%, against a bar of 22% and 143% for predicting no change", "least_change_taken_as_resolved": "37%"}, "dielectric constant κ": {"bar": "missed, with an error in a change of 23%, against a bar of 15% and 40% for predicting no change", "least_change_taken_as_resolved": "27%"}, "mean bond length": {"bar": "missed, with an error in a change of 2.7% among films, against a bar of 2% and 22% for predicting no change", "least_change_taken_as_resolved": "4%"}, "mean coordination number": {"bar": "missed, with an error in a change of 13% (15% among films), against a bar of 10% and 69% for predicting no change", "least_change_taken_as_resolved": "17%"}}, "failed": {"refractive index": "an error in a change of 76%, against a bar of 3.5% and 18% for predicting no change"}}, "atoms_in_the_cell": {"H": 42, "Si": 86}, "density_g_per_cm3": 2.182, "youngs_modulus_gpa": 87.328, "mean_coordination": 3.977, "mean_bond_length_angstrom": 2.319, "formation_energy_ev_per_atom": 0.208, "pressure_gpa": 5.006, "bulk_modulus_gpa": 65.281, "shear_modulus_gpa": 34.191, "failures": [], "structure_from_the_learned_potential": {"cubic_cell_side_angstrom": 12.321, "positions_angstrom": {"H": [[10.239, 1.35, 0.143], [0.625, 3.891, 4.807], [1.188, 3.864, 7.572], [6.887, 0.484, 9.819], [5.596, 1.151, 2.126], [9.353, 1.632, 5.343], [2.123, 5.664, 11.114], [4.194, 2.785, 2.533], [11.897, 0.642, 3.97], [0.608, 11.276, 2.107], [11.716, 2.233, 2.816], [11.298, 10.687, 3.822], [5.905, 1.036, 5.557], [6.758, 10.874, 5.211], [6.88, 1.735, 7.694], [10.631, 8.712, 3.076], [11.128, 4.26, 3.321], [9.215, 2.541, 6.938], [9.975, 0.121, 2.958], [4.444, 4.355, 1.119], [2.554, 3.57, 5.013], [2.451, 3.813, 0.362], [7.697, 1.957, 2.826], [11.58, 10.543, 11.836], [8.57, 2.039, 9.342], [5.631, 0.234, 11.145], [10.79, 10.843, 1.405], [3.482, 0.676, 2.678], [12.129, 2.362, 6.297], [1.551, 10.033, 12.286], [9.755, 2.512, 1.834], [1.456, 7.645, 0.276], [1.702, 12.014, 3.818], [3.803, 2.162, 0.749], [6.327, 3.81, 2.915], [8.367, 12.02, 4.527], [3.695, 11.798, 4.816], [1.103, 10.086, 4.149], [8.604, 4.1, 2.996], [6.694, 2.272, 11.325], [5.635, 2.135, 9.734], [10.467, 0.813, 8.917]], "Si": [[12.307, 10.493, 8.19], [8.257, 9.656, 2.889], [6.733, 6.364, 1.841], [11.851, 7.411, 10.454], [12.202, 5.153, 9.985], [10.224, 4.086, 9.387], [7.496, 8.385, 1.016], [11.502, 11.793, 4.785], [4.535, 2.138, 8.743], [3.202, 9.395, 2.095], [9.4, 0.161, 5.487], [10.743, 7.198, 7.352], [6.253, 10.764, 8.022], [2.344, 5.882, 2.503], [1.028, 8.581, 9.122], [6.099, 12.099, 1.867], [7.613, 8.005, 9.247], [3.647, 5.512, 6.611], [11.859, 8.268, 2.32], [1.009, 1.631, 6.799], [10.311, 5.402, 5.985], [4.23, 12.079, 11.347], [1.256, 11.765, 9.676], [8.987, 6.579, 4.569], [5.792, 9.295, 12.07], [5.023, 3.491, 3.53], [2.984, 1.547, 12.0], [4.503, 10.81, 0.865], [11.042, 7.68, 0.266], [9.191, 8.762, 11.822], [2.827, 7.485, 0.848], [6.504, 8.196, 7.201], [1.765, 5.155, 8.049], [0.611, 6.793, 3.698], [2.759, 2.737, 10.077], [7.088, 4.912, 7.457], [5.111, 2.292, 5.459], [6.309, 10.641, 3.677], [1.018, 1.673, 9.076], [0.636, 11.095, 11.786], [4.221, 7.713, 7.45], [8.853, 10.937, 11.043], [7.686, 1.03, 8.711], [3.326, 8.677, 9.436], [0.687, 7.054, 7.463], [0.834, 11.696, 6.385], [10.136, 10.565, 9.054], [10.024, 5.592, 0.493], [5.054, 5.708, 10.673], [2.928, 5.007, 10.045], [9.559, 11.353, 2.037], [1.109, 8.171, 5.499], [7.275, 3.313, 12.211], [1.368, 4.147, 1.318], [3.15, 11.292, 6.109], [3.435, 11.013, 9.494], [8.105, 12.296, 0.57], [2.801, 2.155, 5.429], [9.184, 3.961, 7.336], [5.644, 4.865, 0.414], [11.308, 9.112, 6.139], [4.644, 9.001, 3.876], [0.773, 2.132, 2.293], [8.378, 2.097, 1.511], [11.902, 4.865, 4.437], [6.892, 10.02, 10.152], [3.303, 9.015, 5.774], [8.676, 4.756, 11.031], [5.574, 6.876, 3.813], [5.133, 3.765, 7.199], [3.882, 5.4, 4.199], [8.689, 11.597, 7.545], [6.963, 6.475, 5.666], [4.267, 7.738, 11.354], [9.402, 8.845, 4.758], [8.763, 5.496, 2.501], [1.054, 9.986, 2.662], [11.856, 4.282, 12.189], [2.307, 0.999, 3.52], [7.095, 5.818, 9.632], [11.413, 1.992, 11.818], [9.895, 8.219, 9.327], [7.725, 9.853, 6.2], [0.883, 0.868, 0.374], [11.135, 1.979, 9.568], [4.448, 12.223, 7.821]]}}, "structure_relaxed_by_dft": {"cubic_cell_side_angstrom": 12.321, "positions_angstrom": {"H": [[10.377, 1.185, 0.128], [0.866, 4.06, 4.942], [1.282, 3.852, 7.53], [6.896, 0.632, 10.068], [5.538, 1.086, 2.072], [8.493, 1.107, 5.003], [2.175, 5.792, 11.066], [4.266, 2.786, 2.466], [11.685, 1.034, 4.314], [0.633, 11.297, 2.093], [11.59, 2.19, 2.666], [11.312, 11.039, 3.833], [5.927, 1.023, 5.585], [6.425, 11.421, 5.074], [7.638, 2.471, 8.686], [10.579, 8.779, 2.948], [11.28, 4.114, 3.469], [9.319, 2.452, 6.624], [9.655, 0.245, 3.112], [4.439, 4.391, 0.971], [2.607, 3.602, 5.072], [2.452, 3.806, 0.374], [7.607, 1.986, 2.567], [11.515, 10.71, 11.948], [9.075, 1.431, 10.327], [5.674, 0.141, 11.169], [10.814, 11.07, 1.607], [3.326, 0.624, 2.658], [12.256, 2.442, 6.37], [1.461, 9.968, 0.005], [9.711, 2.49, 1.596], [1.467, 7.638, 0.257], [1.491, 12.132, 3.935], [3.916, 2.177, 0.794], [6.386, 3.87, 2.914], [8.627, 11.039, 4.947], [3.55, 11.753, 4.797], [1.059, 10.124, 4.159], [8.608, 3.956, 2.794], [6.512, 2.439, 11.148], [5.641, 2.009, 9.631], [10.675, 0.786, 8.705]], "Si": [[12.249, 10.551, 8.291], [8.236, 9.679, 2.997], [6.753, 6.377, 1.803], [11.893, 7.373, 10.421], [12.164, 5.119, 9.911], [10.226, 4.01, 9.25], [7.542, 8.416, 1.049], [11.387, 12.036, 4.932], [4.495, 2.166, 8.715], [3.203, 9.369, 2.114], [9.171, 12.249, 5.616], [10.759, 7.271, 7.351], [6.278, 11.082, 8.091], [2.32, 5.882, 2.493], [1.012, 8.592, 9.096], [6.058, 12.029, 1.856], [7.606, 8.105, 8.845], [3.71, 5.507, 6.566], [11.844, 8.31, 2.295], [1.114, 1.663, 6.87], [10.384, 5.419, 6.006], [4.242, 12.065, 11.338], [1.229, 11.777, 9.761], [9.156, 6.37, 4.331], [5.835, 9.253, 12.043], [5.075, 3.493, 3.489], [3.099, 1.584, 12.03], [4.49, 10.743, 0.821], [11.114, 7.627, 0.238], [9.246, 8.706, 11.838], [2.836, 7.467, 0.849], [5.857, 9.147, 6.92], [1.82, 5.158, 8.011], [0.574, 6.816, 3.669], [2.821, 2.812, 10.146], [7.156, 4.822, 7.31], [5.141, 2.271, 5.415], [6.296, 10.712, 3.771], [1.114, 1.704, 9.143], [0.624, 11.12, 11.876], [4.189, 7.68, 7.516], [8.849, 10.854, 11.082], [8.031, 1.179, 9.301], [3.297, 8.694, 9.478], [0.712, 7.041, 7.441], [0.757, 11.732, 6.473], [10.028, 10.566, 9.018], [10.03, 5.544, 0.338], [5.116, 5.737, 10.543], [2.956, 5.071, 10.019], [9.49, 11.431, 2.159], [1.049, 8.168, 5.493], [7.252, 3.384, 12.032], [1.325, 4.153, 1.283], [3.058, 11.291, 6.135], [3.384, 11.036, 9.504], [8.058, 12.205, 0.56], [2.842, 2.164, 5.412], [9.252, 3.836, 7.167], [5.66, 4.933, 0.321], [11.258, 9.161, 6.063], [4.666, 9.019, 3.928], [0.692, 2.156, 2.263], [8.334, 2.072, 1.269], [12.015, 4.865, 4.525], [6.882, 9.992, 10.087], [3.262, 8.998, 5.81], [8.67, 4.811, 10.822], [5.608, 6.896, 3.786], [5.165, 3.742, 7.158], [3.912, 5.402, 4.153], [8.499, 11.823, 7.765], [7.136, 6.29, 5.474], [4.295, 7.712, 11.361], [9.406, 8.64, 4.723], [8.78, 5.355, 2.312], [1.06, 10.01, 2.675], [11.846, 4.206, 12.101], [2.198, 1.041, 3.538], [7.11, 5.918, 9.387], [11.476, 1.901, 11.749], [9.873, 8.216, 9.394], [7.838, 8.257, 6.44], [0.994, 0.902, 0.363], [11.196, 1.938, 9.502], [4.333, 12.298, 7.831]]}}, "run_times": ["melt and quenches on learned NEPs in LAMMPS, and an anneal on PET-MAD-S 1.6, 6 runs (128 to 132 atoms): 4,046 to 6,480 s each on 4 vCPUs (AMD EPYC).", "r²SCAN+rVV10 relaxation in VASP, 6 runs (128 to 132 atoms): 324 to 1,361 s each on 16 vCPUs (AMD EPYC, Intel Xeon).", "r²SCAN response to a field in VASP, 3 runs (128 atoms): 1,218 to 2,939 s each on 16 vCPUs (AMD EPYC, Intel Xeon).", "r²SCAN+rVV10 force constants in VASP, 3 runs (128 atoms): 452 to 627 s each on 16 vCPUs (AMD EPYC, Intel Xeon).", "r²SCAN+rVV10 elastic constants in VASP, 6 runs (128 to 132 atoms): 582 to 954 s each on 16 vCPUs (AMD EPYC, Intel Xeon).", "HSE06 levels in VASP, 4 runs (128 to 132 atoms): 57 to 86 s each on 16 vCPUs (AMD EPYC, Intel Xeon).", "r²SCAN optical spectrum in VASP, 4 runs (128 to 132 atoms): 308 to 382 s each on 16 vCPUs (AMD EPYC, Intel Xeon).", "r²SCAN response to a field in VASP, with no result: 60 s on 16 vCPUs (Intel Xeon)."]}